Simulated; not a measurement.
{"formula": "AgTi4Se8", "space_group": "F-43m", "property": "Bader charges", "method": {"name": "r²SCAN, with Bader's analysis of the density", "program": "our DFT code", "known_error": "In our tests on over 100 crystals, our DFT code's and VASP's mean charges of an element differed by 0.01 e in the median, and by about 0.3 e at most, in perchlorates, where our DFT code's match a calculation with all the electrons."}, "notes": ["A Bader charge is not an oxidation state: in a salt it's usually smaller, and in an alloy it also counts how the atoms share the space.", "Our own script averages the atoms' charges, and gives any maximum of the density on a bond between two like atoms of a non-metal or metalloid to those atoms.", "Electrons between the atoms, as in an electride, count as an atom's unless the density has a maximum there."], "caution": "The crystal's structure or ground state is in some doubt; see the notes after the results.", "values": {"mean_charges_e": {"Ag": 0.36, "Ti": 1.71, "Se": -0.9}, "mean_basin_volumes_Å3": {"Ag": 21.8, "Ti": 10.0, "Se": 29.8}}, "structure": {"cell": {"a": 10.633}, "sites": [["Ag", "4a", 0, 0, 0], ["Ti", "16e", 0.381, 0.381, 0.381], ["Se", "16e", 0.1369, 0.1369, 0.1369], ["Se", "16e", 0.621, 0.621, 0.621]], "relaxed_in": "r²SCAN", "starting_structure": "a calculated one from the Alexandria database"}, "ground_state": {"method": "r²SCAN", "program": "our DFT code", "energy_above_hull_meV_per_atom": 47, "magnetic_order": "antiferromagnetic", "kind_of_order_is_decided_in_this_method": false}, "notes_on_the_results": {"notes": ["The remaining notes are on the crystal's structure and ground state.", "Another structure of this formula, one from Alexandria in space group R-3m, lies 10 meV per atom below the crystal.", "The magnetic order is undecided, since the lowest states are too close to rank with confidence. DFT often gives a metal weak moments that the real one lacks, so this one's may not be real.", "In its magnetic order, a distortion strains the crystal by up to 0.4% and shifts atoms by up to 0.08 Å, which is averaged out in the structure that is given."]}, "run_times": {"this_property": ["Our DFT code, r²SCAN single point with Bader charges (26 atoms, 216 k-points, spin-polarised): 1.9 min on 16 vCPUs (Intel Xeon)."]}}